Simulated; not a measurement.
{"formula": "Ba2LaTaO6", "space_group": "R-3", "property": "quasiparticle band gap", "method": {"name": "G₀W₀ from r²SCAN, without phonons or spin–orbit coupling, but for the values that name the coupling", "program": "dft", "known_error": "In our tests on 47 oxides of early transition metals, G₀W₀ from r²SCAN was nearly always too wide: by 0.3 eV on average against ten band gaps, and by 1.2 against 37 edges of absorption. With Ti, V or Cr that is probably partly because our basis is incomplete."}, "notes": ["r²SCAN puts the empty f levels of La among the d levels and mixes the two, which GW on fixed orbitals can't undo. Where those states form the conduction bottom, the gap can come out too wide. In our tests on eleven such crystals, a start from HSE06 gave from 0.7 eV less to 0.5 more than one from r²SCAN, and 0.2 less in the median, where in other wide gaps it gives 0.2 to 0.5 more.", "For the gap with spin–orbit coupling, each band edge is moved as the coupling moves it in r²SCAN.", "Excitons absorb light below this gap: by some tens of meV in a covalent semiconductor, by up to several tenths of an eV in an oxide, and by 1 to 4 eV where molecular ions or separate groups, such as NO₂⁻ or VO₄³⁻, hold them.", "The DFT code gives the quasiparticle levels, and our own scripts extrapolate them in plane waves and k-points and interpolate them onto a denser mesh of k-points.", "Coordinates of k are in the reciprocal axes of the conventional cell."], "structure": {"cell": {"a": 6.156, "c": 14.806}, "sites": [["Ba", "6c", 0, 0, 0.2525], ["La", "3a", 0, 0, 0], ["Ta", "3b", 0, 0, 0.5], ["O", "18f", 0.034, 0.4571, 0.2444]], "relaxed_in": "r²SCAN", "starting_structure": "a calculated one from the Materials Project"}, "values": {"band_gap_eV": 5.61, "gap_type": "indirect", "valence_top_at": "near k = (0.57, −0.43, 0.86)", "conduction_bottom_at": "Γ", "least_direct_gap_eV": 5.71, "least_direct_gap_at": "zone-boundary point k = (0, 0.5, 1)", "numerical_error_eV": 0.09, "quasiparticle_weight_at_valence_top": 0.76, "quasiparticle_weight_at_conduction_bottom": 0.82, "gap_between_the_same_states_in_r²SCAN_eV": 4.21, "gap_between_the_same_states_with_bare_exchange_eV": 13.8, "band_gap_with_spin_orbit_eV": 5.57, "least_direct_gap_with_spin_orbit_eV": 5.71}, "ground_state": {"method": "r²SCAN", "program": "dft", "energy_above_hull_meV_per_atom": 0, "band_gap_eV": 4.21, "band_gap_with_spin_orbit_eV": 4.17, "magnetic_order": "none"}, "notes_on_the_results": {"notes": ["On 50 k-points, with the screening and the empty bands cut off at 100 eV, G₀W₀'s gap is an unconverged 5.21 eV. Extrapolating the mesh, from 16 and 50 points, changes that by 0.00 eV. Extrapolating the basis, by runs with harder PAW files and cutoffs of up to 260 eV on a coarser mesh, and by a remainder that is fitted to higher cutoffs in small cells, changes it by +0.40 eV. An edge lies between the mesh's points, where the correction is interpolated. The numerical error is about ±0.09 eV, mostly from the basis."]}, "run_times": {"this_property": ["G₀W₀@r²SCAN quasiparticle energies with their ground state, 5 runs (10 atoms): from 9 s (4 k-points, 408 bands, 100 eV screening cutoff) to 50 s (4 k-points, 1,589 bands, 260 eV screening cutoff) on 4 vCPUs (Intel Xeon), summing to 2.0 min.", "G₀W₀@r²SCAN quasiparticle energies with their ground state (10 atoms, 50 k-points, 408 bands, 100 eV screening cutoff): 9 s on 16 vCPUs (AMD EPYC).", "r²SCAN single point with band energies, 2 runs (10 atoms, 4×4×4 k-mesh): 9 s (bands at 2 k-points) and 10 s (bands at 10 k-points) on 4 vCPUs.", "r²SCAN+SOC single point with band energies (10 atoms, 4×4×4 k-mesh, with a search for the band edges over many further k-points): 11 s on 16 vCPUs (Intel Xeon).", "Together these used 15 vCPU-minutes."]}}